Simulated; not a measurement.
{"formula": "Rb3K3PbBr8", "space_group": "R-3m", "property": "electric field gradients and quadrupole couplings", "method": {"name": "r²SCAN+rVV10", "program": "dft", "known_error": "In our tests on 74 crystals, 83 quadrupole couplings of various elements lay typically 10% from the measured ones, and within 25% four times in five, though small ones can be far off."}, "notes": ["The gradients are for atoms at rest. Vzz is the tensor's principal value of largest size. A coupling is the size of eQVzz/h, for the isotope's tabulated quadrupole moment Q (Stone, IAEA, INDC(NDS)-0833, 2021). A site's number counts its element's sites in the structure's order.", "Spin–orbit coupling is left out, which can move the gradients at and beside Pb. In our tests it moved some heavy elements' by next to nothing, and Bi's in Bi₂Se₃ by over half.", "We haven't compared a gradient at Pb with measurement, so the known error doesn't cover it.", "The remaining notes are on the crystal's structure and ground state.", "Without spin–orbit coupling, the gap in r²SCAN+rVV10 of a halide of Tl or Pb is typically about 10% too narrow.", "With spin–orbit coupling a gap in r²SCAN+rVV10 is usually too narrow, so it needn't be nearer the real one than the gap without."], "structure": {"cell": {"a": 9.331, "c": 23.539}, "sites": [["Rb", "9d", 0.5, 0, 0.5], ["K", "9e", 0.5, 0, 0], ["Pb", "3a", 0, 0, 0], ["Br", "6c", 0, 0, 0.2544], ["Br", "18h", 0.1552, 0.8448, 0.0734]], "relaxed_in": "r²SCAN+rVV10", "starting_structure": "a calculated one from the Alexandria database"}, "values": {"sites": {"Rb": {"Vzz_1e21_V_per_m2": -1.87, "asymmetry": 0.62, "isotope": "87Rb", "quadrupole_coupling_size_MHz": 6.03, "highest_NQR_line_MHz": 3.2}, "K": {"Vzz_1e21_V_per_m2": 0.59, "asymmetry": 0.47, "isotope": "39K", "quadrupole_coupling_size_MHz": 0.858, "highest_NQR_line_MHz": 0.445}, "Pb": {"Vzz_1e21_V_per_m2": 0.84, "asymmetry": 0.0}, "Br1": {"Vzz_1e21_V_per_m2": 0.55, "asymmetry": 0.0, "Vzz_axis": "along c", "isotope": "79Br", "quadrupole_coupling_size_MHz": 4.09, "highest_NQR_line_MHz": 2.05}, "Br2": {"Vzz_1e21_V_per_m2": 8.48, "asymmetry": 0.07, "Vzz_axis": "towards a neighbouring Pb", "isotope": "79Br", "quadrupole_coupling_size_MHz": 63.3, "highest_NQR_line_MHz": 31.7}}}, "ground_state": {"method": "r²SCAN+rVV10", "program": "dft", "energy_above_hull_meV_per_atom": 18, "magnetic_order": "none"}, "notes_on_the_results": {"notes": ["By Löwdin's projections, Br1's p orbital along the axis of Vzz holds 1.93 electrons, and the two across it 1.93 each on average; Br2's p orbital along the axis of Vzz holds 1.81 electrons, and the two across it 1.93 each on average. These counts move charge from anions to cations, so they compare only between sites with like neighbours, and to about 0.03 electron. In our tests an imbalance of under 0.2 electron followed the gradient poorly."]}, "run_times": {"this_property": ["r²SCAN+rVV10 single point with electric field gradients (15 atoms, 4×4×4 k-mesh): 40 s on 4 vCPUs (Intel Xeon).", "r²SCAN+rVV10 single point (15 atoms, 4×4×4 k-mesh): 53 s on 4 vCPUs (Intel Xeon).", "Together these used 6.2 vCPU-minutes."]}}